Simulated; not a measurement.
{"formula": "CeSiI", "space_group": "P-3m1", "property": "magnetic moments under pressure", "method": {"name": "r²SCAN+rVV10, from cells of slightly less and more volume with the shape and atoms relaxed, at 0 K", "program": "dft", "known_error": "In our tests of r²SCAN on three strongly magnetic metals, the net moment's fall with pressure was within 12% of the measured one in two of them, but three times too small in YFe₂, and in 29 crystals whose d ln m/d ln V was 1 or more, another meta-GGA found no magnetic order in half, and typically differed by a factor of two in the rest."}, "notes": ["The values leave out spin–orbit coupling.", "The remaining notes are on the crystal's structure and ground state.", "r²SCAN leaves the 4f electron of trivalent Ce at the Fermi level, which can make an insulator a metal. A partly filled 4f shell has several states in r²SCAN, and a calculation can end in one that is up to 0.1 eV per atom above the lowest.", "Without a U, r²SCAN+rVV10 can turn an insulating oxide or halide with moments into a metal.", "r²SCAN+rVV10 can give a metal moments that are too large, or that the real one lacks, and can choose the wrong order."], "caution": "Some of these results are doubtful; see the notes after them.", "structure": {"cell": {"a": 4.156, "c": 11.76}, "sites": [["Ce", "2c", 0, 0, 0.1706], ["Si", "2d", "1/3", "2/3", 0.006], ["I", "2d", "1/3", "2/3", 0.6456]], "relaxed_in": "r²SCAN+rVV10", "starting_structure": "a calculated one from the Materials Project"}, "values": {"log_moment_slope_with_log_volume": null, "hydrostatic_bulk_modulus_GPa": null}, "ground_state": {"method": "r²SCAN+rVV10", "program": "dft", "energy_above_hull_meV_per_atom": 0, "magnetic_order": "antiferromagnetic", "kind_of_order_is_decided_in_this_method": false}, "notes_on_the_results": {"notes": ["Under pressure the energy jumps in a strained cell, as it does where the electrons end in another state, so the numbers that follow may be far off, and don't count as results. With 2% less and more volume (steps of 0.02 in ln V), and the shape and atoms relaxed, in the same magnetic order, the pressure changes by +0.63 and −0.52 GPa, which is a bulk modulus of 28.7 GPa. Each 1% of volume changes a by 0.19% and c by 0.61%. The integral of the spin density's size, which is 0.36 μB per atom, changes by +0.15% when squeezed and by +1.53% when stretched. Those make no single slope, as where the spin state changes. The squeezed side alone gives a d ln m/d ln V of −0.07 and the stretched side 0.77, and neither counts as a result.", "Its elastic constants didn't settle whether the structure is mechanically stable, and these results are for it with its symmetry kept.", "The remaining notes are on the crystal's structure and ground state.", "The magnetic order is undecided, since the states that were compared may fill their orbitals differently."]}, "run_times": {"this_property": ["r²SCAN+rVV10 relaxation in a fixed cell, with its SCF unconverged, 4 runs (12 atoms, 240 k-points, spin-polarised): 7.4 to 9.5 min each on 16 vCPUs (AMD EPYC), summing to 34 min.", "r²SCAN+rVV10 relaxation in a fixed cell, 5 runs (12 atoms, 240 k-points, spin-polarised): from 19 min to 36 min (both of those: 5 steps) on 32 vCPUs (AMD EPYC), summing to 2.1 h.", "r²SCAN+rVV10 relaxation in a fixed cell, 4 runs (12 atoms, 240 k-points, spin-polarised): from 12 min (5 steps) to 21 min (6 steps) on 16 vCPUs (AMD EPYC), summing to 59 min.", "r²SCAN+rVV10 relaxation in a fixed cell, stopped by an error (12 atoms, 240 k-points, spin-polarised): 7.8 min on 16 vCPUs (AMD EPYC).", "Together these used 94 vCPU-hours."]}}